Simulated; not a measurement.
{"material": "A free film of polar orthorhombic (Pca2₁) ZrO2 with (001) faces, 8 layers of cations thick, with its lattice free, bare", "series": ["A free film of polar orthorhombic (Pca2₁) ZrO2 with (001) faces, 8 layers of cations thick, bare. What changes is the strain.", "A free film of polar orthorhombic (Pca2₁) ZrO2 with (001) faces, with its lattice free, bare. What changes is the thickness.", "A free film of a compound in the phase polar orthorhombic (Pca2₁) with (001) faces, 8 layers of cations thick, with its lattice free, bare. What changes is the compound.", "A free film of ZrO2 with faces that come from the fluorite cube's {100}, 8 layers of cations thick, with its lattice free, bare. What changes is the phase and its face."], "method": "Plane-wave PAW DFT in VASP 6.6.1, with static nuclei and a 600 eV cutoff, on a neutral periodic film of Zr16O32 with 14 Å of vacuum and a dipole correction. It was cut from the crystal's r²SCAN+rVV10 structure (indexed on a cell of 5.273, 5.062 and 5.085 Å at 90.0°, 90.0° and 90.0°), with a face of 5.062 × 5.273 Å at 90.0°. Energies are on a 2×2 k-mesh that is shifted off Γ. Levels are on a 2×2 one with Γ, which can miss a band's edge, and so are HSE06's energies, as differences from r²SCAN+rVV10's. One-shot HSE06 is HSE06's energy and levels on r²SCAN+rVV10's orbitals, without self-consistency. There is no vibrational energy, substrate or electrode. It began as the film that was found at that lattice with the help of the learned potential PET-MAD, whose search is in its own record, and r²SCAN+rVV10 then relaxed its atoms and its face's cell, with steps from PET-MAD. Areas are those before that, and its bonds are compared with the crystal's with that strain undone. That ended out of its phase, so it also freed 1 other form from that lattice. This one ended lowest, and came from another start than the first. The energy gained by freeing the lattice counts from the lower of that start and the first. Every atom was free, with no symmetry. The other functionals' values are single points on that structure and on its crystal's. By our own marks, a film keeps its phase if at most a twentieth of its middle layers' bonds break, as few are new, and as vectors they lie within 0.35 Å of the crystal's on average. A bond that moves by over 1.2 Å counts as broken.", "known_errors": ["r²SCAN+rVV10's bare surface energies, as means over Wulff shapes, against 17 measured on oxides, nearly all by calorimetry on powders: 28% off on average (our mark is 25%), and 7 are too large in size; the changes between them are 79% off (mark 50%), and 37 of 49 go the right way. This missed our marks. The measurements disagree too: monoclinic ZrO2 has 3.45 J/m² by its heat of solution (Radha et al., 2009), and 1.93 by that of adsorbing water (Drazin and Castro, 2015).", "r²SCAN+rVV10's shifts of the outer atoms, against 18 from diffraction on TiO2, Al2O3, MgO and ZnO: 64% off on average (our mark is 40%), and 12 are too large in size; 16 of 18 have the right sign. This missed our marks.", "The crystals' ionisation energies in HSE06, one-shot or self-consistent, against 9 from photoemission on oxides and GaN: 7% off on average (our mark is 10%), and 3 are too large in size; the changes between them are 71% off (mark 50%), and 24 of 27 go the right way. This missed our marks.", "A search with twice the effort, from another seed, found a lower form, by over 0.02 J/m², in 0 of 40 bare films that keep their phase. The largest gain was 0.00 J/m², or 0% of their mean surface energy.", "The records give the forms so found, but a film with no such start may have missed as much.", "In PBEsol, Quantum ESPRESSO's energies for each area differ from VASP's by 1.1% on average, in 82 of our bare films.", "On average over the 319 of our bare ZrO2 films that had both, one-shot HSE06 differs from self-consistent HSE06 by 0.2% in the energy for each area, +0.05 eV (+0.6%) in the ionisation energy and +0.12 eV (+2.4%) in the gap."], "doubts": ["Some of these results are doubtful; see the notes after them."], "thickness_at_the_crystal's_density_nm": 2.03, "r²SCAN+rVV10_phase": "Of the 70 bonds that its middle has as cut, it has broken 23, and it has made 7 new. As vectors they lie 0.91 Å from the crystal's. The coordination there is 6.5. So it has left its phase, as it was cut. Of the compound's crystals that we calculated, each turned and strained to fit, the nearest to its middle is monoclinic (P2₁/c), with the atoms a root-mean-square 0.22 Å off, and the next is non-polar orthorhombic (Pbcn), at 0.28 Å. That is no close fit.", "energies": {"about": "The film's energy over that of its crystal, for the area of its two faces, so it's their mean.", "excess_energy_J_per_m2": {"r²SCAN+rVV10": 1.518, "r²SCAN": 1.212, "PBEsol": 1.16, "LDA": 1.473, "one-shot HSE06": 1.019, "HSE06": 1.02, "spread_as_percent_of_the_main_value": 33}, "the_compound's_usual_phase": "monoclinic (P2₁/c)", "the_film's_energy_over_that_phase's_crystal_meV_per_cation": {"r²SCAN+rVV10": 350.9, "r²SCAN": 302.4, "PBEsol": 293.9, "LDA": 346.8, "one-shot HSE06": 274.6, "HSE06": 275.1}, "its_own_crystal's_part_of_that_meV_per_cation": {"r²SCAN+rVV10": 34.8, "r²SCAN": 50.0, "PBEsol": 52.3, "LDA": 40.1, "one-shot HSE06": 62.4, "HSE06": 62.7}}, "r²SCAN+rVV10_stress": {"principal_strains_percent": [2.34, -3.83], "energy_gained_by_freeing_the_lattice_meV_per_cation": 36.1}, "r²SCAN+rVV10_polarisation": {"the_crystal's_bound_charge_by_formal_charges": "0.91 e on each face of the cell (55 μC/cm²), positive on the bottom"}, "levels_eV": {"the_top's_vacuum_over_the_bottom's": {"r²SCAN+rVV10": 0.0, "r²SCAN": 0.0, "PBEsol": 0.0, "LDA": 0.0, "HSE06": 0.0}, "about_the_edges": "Against the vacuum beside each face. The film's own edges are its last filled and first empty levels, wherever in the film they lie.", "the_film's_own_edges": {"r²SCAN+rVV10": {"top": {"ionisation_energy": 7.71, "electron_affinity": 3.5}, "bottom": {"ionisation_energy": 7.71, "electron_affinity": 3.5}, "gap": 4.21}, "one-shot HSE06": {"top": {"ionisation_energy": 8.48, "electron_affinity": 3.05}, "bottom": {"ionisation_energy": 8.48, "electron_affinity": 3.06}, "gap": 5.42}, "HSE06": {"top": {"ionisation_energy": 8.44, "electron_affinity": 3.13}, "bottom": {"ionisation_energy": 8.44, "electron_affinity": 3.14}, "gap": 5.31}}}, "r²SCAN+rVV10_structure": {"about": "Coordinations are Hoppe's effective ones, with their weighted bond lengths. An anion's charge is Bader's, with its hydrogens'. A face's anions are those down to 1.2 Å under its outer layer of cations.", "space_group_within_0.05_A": "P-1", "its_cut_leaves_two_like_faces": false, "the_crystal": {"coordination": 6.8, "bond_A": 2.148, "bader_charge_e": 2.68, "anions": ["4 O on 3 cations at 2.12 Å, -1.33 e", "4 O on 4 cations at 2.19 Å, -1.35 e"]}, "layers_of_cations_from_the_top": {"coordination": [4.9, 6.1, 6.4, 6.5, 6.5, 6.4, 6.1, 4.9], "bond_A": [2.06, 2.12, 2.127, 2.131, 2.131, 2.127, 2.12, 2.06], "bader_charge_e": [2.61, 2.67, 2.67, 2.67, 2.67, 2.67, 2.67, 2.61]}, "spacings_between_them_A": [2.628, 2.71, 2.64, 2.695, 2.641, 2.71, 2.629], "their_changes_from_the_crystal's_percent": [3.4, 6.6, 3.8, 6.0, 3.9, 6.6, 3.4], "each_face's_anions_and_any_foreign_ones_inside": {"top": ["2 O on 2 cations at 2.01 Å, -1.26 e", "1 O on 3 cations at 2.08 Å, -1.31 e", "1 O on 4 cations at 2.23 Å, -1.38 e"], "bottom": ["2 O on 2 cations at 2.01 Å, -1.26 e", "1 O on 3 cations at 2.08 Å, -1.31 e", "1 O on 4 cations at 2.23 Å, -1.38 e"]}, "cell_A": [[5.13, -0.115, 0.0], [-0.121, 5.125, 0.0], [0.0, 0.0, 34.7]], "fractional_positions": {"O": "0.4924 0.4853 0.7986; 0.9830 0.0158 0.7931; 0.4858 0.9755 0.7488; 0.0214 0.5476 0.7402; 0.5251 0.4999 0.7229; 0.0529 0.0776 0.7136; 0.5511 0.0275 0.6716; 0.0091 0.6330 0.6600; 0.5039 0.5540 0.6482; 0.9677 0.1596 0.6362; 0.4639 0.1033 0.5960; 0.0077 0.7072 0.5824; 0.5134 0.6361 0.5716; 0.0570 0.2405 0.5576; 0.5564 0.1811 0.5185; 0.0129 0.7959 0.5047; 0.5070 0.7086 0.4954; 0.9636 0.3233 0.4816; 0.4629 0.2638 0.4425; 0.0065 0.8681 0.4285; 0.5122 0.7970 0.4177; 0.0560 0.4008 0.4041; 0.5524 0.3441 0.3638; 0.0163 0.9499 0.3519; 0.5112 0.8707 0.3400; 0.9692 0.4763 0.3285; 0.4677 0.4258 0.2864; 0.9955 0.0037 0.2771; 0.4993 0.9558 0.2598; 0.0350 0.5281 0.2513; 0.5380 0.4876 0.2069; 0.0286 0.0182 0.2014", "Zr": "0.7345 0.7316 0.7712; 0.2427 0.2524 0.7664; 0.2978 0.7790 0.6977; 0.8028 0.3249 0.6884; 0.7181 0.8534 0.6204; 0.2207 0.4076 0.6095; 0.2997 0.9337 0.5444; 0.8011 0.4909 0.5333; 0.7189 0.0137 0.4668; 0.2202 0.5707 0.4557; 0.2991 0.0965 0.3906; 0.8018 0.6506 0.3797; 0.7177 0.1786 0.3116; 0.2227 0.7245 0.3024; 0.2783 0.2511 0.2336; 0.7864 0.7720 0.2288"}}, "notes_on_the_results": {"doubts": ["This film has left the phase that it was cut from, so its values are those of the lowest form that was found, and its energy for each area isn't that phase's surface energy. ", "It had left that phase before its lattice was freed."]}, "run_times": ["a crystal's r²SCAN+rVV10 relaxation in VASP, with steps from PET-MAD, 10 runs (12 to 24 atoms): 274 to 1,537 s each on 16 vCPUs (AMD EPYC, Intel Xeon).", "a search of the faces with the learned potential PET-MAD, 2 runs (48 atoms): 210 to 741 s each on 16 vCPUs (Intel Xeon).", "a film's r²SCAN+rVV10 relaxation in VASP, with steps from PET-MAD, 17 runs (48 atoms): 577 to 4,267 s each on 16 vCPUs (AMD EPYC, Intel Xeon).", "relaxations with the learned potential PET-MAD (48 atoms): 62 s on 8 vCPUs (Intel Xeon).", "a film's single points in VASP, in r²SCAN+rVV10, r²SCAN, PBEsol and the LDA, with Bader's charges by critic2 (48 atoms): 1,191 s on 16 vCPUs (AMD EPYC).", "a film's one-shot HSE06 single point in VASP, after one in r²SCAN+rVV10 (48 atoms): 1,293 s on 16 vCPUs (Intel Xeon).", "a film's HSE06 single point in VASP, after one in r²SCAN+rVV10 (48 atoms): 3,650 s on 32 vCPUs (Intel Xeon).", "a crystal's single points in VASP, in r²SCAN+rVV10, r²SCAN, PBEsol and the LDA, with Bader's charges by critic2 (12 atoms): 222 s on 8 vCPUs (AMD EPYC).", "a crystal's one-shot HSE06 single point in VASP, after one in r²SCAN+rVV10, 3 runs (12 atoms): 152 to 197 s each on 8 vCPUs (AMD EPYC).", "a crystal's HSE06 single point in VASP, after one in r²SCAN+rVV10 (12 atoms): 718 s on 16 vCPUs (AMD EPYC).", "a crystal's single points in VASP, in r²SCAN+rVV10, r²SCAN, PBEsol and the LDA, with Bader's charges by critic2, 2 runs (12 atoms): 179 to 240 s each on 16 vCPUs (AMD EPYC).", "a crystal's HSE06 single point in VASP, after one in r²SCAN+rVV10, 2 runs (12 atoms): 1,148 to 1,197 s each on 32 vCPUs (AMD EPYC).", "a crystal's r²SCAN+rVV10 relaxation in VASP, with steps from PET-MAD, 2 runs (12 atoms): 330 to 446 s each on 8 vCPUs (Intel Xeon)."]}